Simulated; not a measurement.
{"formula": "Ag3TaSe2S2", "space_group": "Cmm2", "property": "Seebeck coefficient against doping and temperature", "of": {"carriers": "electrons"}, "method": {"name": "Boltzmann equation at a constant relaxation time, on HSE06's bands with spin–orbit coupling, as our own script fitted them to its levels and r²SCAN's", "program": "The DFT code and BoltzTraP2 26.3.1", "known_error": "In our only tests with gaps over 1 eV in r²SCAN, on three oxides and TiCoSb, whose gaps reach 2.2 eV, it fell short of all 14 measured coefficients, typically by a third."}, "notes": ["BoltzTraP2 interpolated the bands from 246 k-points that symmetry leaves distinct, and misses further points near the edges by about 1 meV.", "Each mass is that of one parabolic band with as many electrons and the same conductivity or Seebeck coefficient.", "The values without an axis are for grains of all orientations side by side.", "While one sign of carrier conducts, the coefficient depends on how the relaxation time changes with energy, and not on its length. The second set of values has scattering in proportion to the density of states, which in doped crystals missed measurements by more, nearly always falling short, and sometimes had the wrong sign.", "The highest power factor is sought among the dopings of 10¹⁷ to 10²¹ per cm³ that give the coefficient the carriers' own sign, and leave the Fermi level within 0.5 eV of the gap.", "Doping only moves the Fermi level in the static crystal's bands, which is crude at 10²¹ per cm³. Phonon drag and polarons are left out, and whether the crystal can be so doped or so heated isn't calculated.", "The remaining notes are on the crystal's structure and ground state.", "r²SCAN+rVV10 puts Cu's and Ag's filled d levels too high, so such a compound's gap is typically 0.6 to 1.1 eV too narrow, and can close."], "values": {"net_doping_per_cm3": [1e+18, 1e+19, 1e+20, 1e+21], "seebeck_coefficient_microvolt_per_K": {"300 K": [-589, -395, -226, -79], "600 K": [-699, -501, -305, -116], "900 K": [-735, -537, -339, -141]}, "seebeck_coefficient_with_scattering_by_density_of_states_microvolt_per_K": {"300 K": [-430, -238, -89, -59], "600 K": [-591, -394, -210, -79], "900 K": [-666, -468, -275, -102]}, "seebeck_coefficient_by_axis_microvolt_per_K": {"a": {"300 K": [-599, -405, -232, -79], "600 K": [-701, -503, -307, -116], "900 K": [-736, -538, -340, -141]}, "b": {"300 K": [-577, -384, -216, -73], "600 K": [-689, -491, -296, -109], "900 K": [-728, -530, -332, -136]}, "c": {"300 K": [-592, -400, -235, -87], "600 K": [-708, -510, -315, -123], "900 K": [-742, -544, -346, -147]}}, "conductivity_over_relaxation_time_1e18_per_ohm_m_s": {"300 K": [0.025, 0.24, 2.2, 18], "600 K": [0.018, 0.18, 1.8, 15], "900 K": [0.014, 0.14, 1.4, 12]}, "conductivity_over_relaxation_time_by_axis_1e18_per_ohm_m_s": {"a": {"300 K": [0.024, 0.24, 2.3, 19], "600 K": [0.019, 0.19, 1.9, 16], "900 K": [0.015, 0.15, 1.4, 12]}, "b": {"300 K": [0.03, 0.29, 2.6, 19], "600 K": [0.02, 0.2, 2.0, 16], "900 K": [0.015, 0.15, 1.5, 12]}, "c": {"300 K": [0.02, 0.2, 1.8, 16], "600 K": [0.016, 0.16, 1.6, 14], "900 K": [0.013, 0.13, 1.2, 11]}}, "fermi_level_above_the_conduction_band_bottom_eV": {"300 K": [-0.09, -0.03, 0.03, 0.14], "600 K": [-0.28, -0.16, -0.03, 0.12], "900 K": [-0.48, -0.31, -0.12, 0.08]}, "conductivity_mass_in_electron_masses": {"300 K": [1.1, 1.2, 1.3, 1.6], "600 K": [1.5, 1.5, 1.6, 1.9], "900 K": [2.0, 2.0, 2.0, 2.4]}, "seebeck_mass_in_electron_masses": {"300 K": [2.1, 2.2, 2.6, 2.8], "600 K": [2.5, 2.5, 2.5, 2.1], "900 K": [2.2, 2.2, 2.1, 1.9]}, "highest_power_factor_over_relaxation_time_1e10_W_per_m_K2_s": {"300 K": 15, "600 K": 25, "900 K": 26}, "doping_at_that_power_factor_per_cm3": {"300 K": 4e+20, "600 K": 5e+20, "900 K": 6e+20}, "seebeck_coefficient_at_that_power_factor_microvolt_per_K": {"300 K": -139, "600 K": -179, "900 K": -191}, "gap_of_these_bands_eV": 2.54}, "structure": {"cell": {"a": 8.367, "b": 8.825, "c": 6.077}, "sites": [["Ag", "2a", 0, 0, 0], ["Ag", "4c", 0.25, 0.25, 0.4994], ["Ta", "2a", 0, 0, 0.5006], ["Se", "4d", 0.2437, 0, 0.7333], ["S", "4e", 0, 0.2138, 0.2773]], "relaxed_in": "r²SCAN+rVV10", "starting_structure": "a guess, made by putting other elements into another crystal's structure, and relaxing or resizing it with learned potentials"}, "ground_state": {"method": "r²SCAN+rVV10", "program": "dft", "energy_above_hull_meV_per_atom": 53, "magnetic_order": "none"}, "notes_on_the_results": {"notes": ["The bands are r²SCAN's, corrected by a fit to HSE06's own levels at 50 k-points. Near the edges the fit misses a point that is left out of it by about 4 meV, on average.", "The bands have a gap of 2.54 eV, against a gap of 1.95 eV in r²SCAN with spin–orbit coupling.", "Within 0.3 eV of their bottom, the conduction bands have minima at Γ (one valley), at the zone-boundary point k = (0, 0, 0.5) (one valley, 0.04 eV higher) and at the zone-boundary point k = (0.5, 0.5, 0) (2 valleys, 0.07 eV higher). Here k is in the reciprocal axes of the conventional cell. Valleys with a barrier of under 15 meV between them count as one."]}, "run_times": {"this_property": ["r²SCAN single point, 2 runs (8 atoms): 7 s (48 k-points) and 15 s (180 k-points) on 4 vCPUs (AMD EPYC).", "r²SCAN single point with band energies, 2 runs (8 atoms, 48 k-points): 11 s (bands at 32 k-points) and 19 s (bands at 70 k-points) on 4 vCPUs (AMD EPYC).", "r²SCAN+SOC single point with band energies, 4 runs (8 atoms, 48 k-points): from 15 s (bands at 39 k-points) to 31 s (bands at 78 k-points) on 16 vCPUs (AMD EPYC), summing to 1.8 min.", "r²SCAN+SOC single point with band energies, 3 runs (8 atoms, 48 k-points): from 19 s (bands at 3 k-points) to 26 s (bands at 7 k-points) on 4 vCPUs (AMD EPYC), summing to 70 s.", "Gaussian-process model of a hybrid's correction to the bands, 4 runs: 1 to 2 s each on 4 vCPUs (AMD EPYC), summing to 7 s.", "HSE06+SOC single point with band energies, 3 runs (8 atoms, 3×3×3 k-mesh, light settings): from 1.8 min (bands at 12 k-points) to 2.1 min (bands at 18 k-points) on 16 vCPUs (AMD EPYC), summing to 5.9 min.", "BoltzTraP2, band interpolation and Boltzmann transport (8 atoms, 18 bands, 246 irreducible k-points): 5 s on 4 vCPUs (AMD EPYC).", "BoltzTraP2, band interpolation and search for valleys (8 atoms, 18 bands, 246 irreducible k-points): 3 s on 4 vCPUs (AMD EPYC).", "Together these used 2.2 vCPU-hours."]}}